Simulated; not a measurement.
{"material": "R-3c Zr₃O(0001) on Fd-3m ZrMo₂(111)", "family": "joints between two conductors", "design": {"substrate": "ZrMo2", "film": "Zr3O", "fit": 1}, "method": "One abrupt interface between two stoichiometric slabs in vacuum, at 0 K, with the film strained to the substrate. Indices are on the axes of each space group's standard setting. Each crystal was relaxed beforehand in r²SCAN+rVV10 in VASP. The learned potential PET-MAD ranked its faces and endings, and with D3 chose the arrangement, and but for magnetic metals and some other magnets set the film's thinning and inner displacements and each slab's far face, which DFT holds as they are. r²SCAN+rVV10 in our DFT code (PAW, 480 eV, dipole correction) relaxed up to 6 Å on each side of the interface, and the same atoms of each slab alone, for up to three pairs of endings. The values are those of the pair with the highest work of separation less the cost of its two cuts, which is the potential's less what the bare slabs gain in DFT.", "check_against_measurements": {"summary": "The works were compared with published values for 30 pairs. The 6 pairs of solid elements, whose values rest on estimated surface energies, were 0.27 J/m² off (root mean square), but the 24 of a metal on a carbide, nitride or boride, mostly measured as liquid drops and then raised by 28% (the median by which the solid metals' calculated surface energies exceed their liquids' measured surface tensions), were 1.3 J/m² too high on average, and their differences hardly beat predicting none (1.15 against 1.26 J/m²). The work functions of 41 faces, nearly all of elements, were 0.31 eV off, and 0.11 eV too low on average. Works between other compounds, and the distance, are unchecked. About a fifth of the library was added after this comparison: most of its magnets, ordered alloys and semimetals, every crystal of over 24 atoms, and those with Pr, Nd or a noble gas.", "properties": {"work of separation": {"bar": "missed, with an error in a change of 1.18 J/m², against a bar of 0.45 and 1.44 for predicting no change", "least_change_taken_as_resolved": "1.45 J/m²"}, "contact potential": {"bar": "missed, with an error in a change of 0.41 eV, against a bar of 0.30 and 0.82 for predicting no change", "least_change_taken_as_resolved": "0.45 eV"}}}, "warnings": ["Nothing tests how far the two crystals would react in time, or whether this interface could be grown. Other faces, endings or oxygen contents can give very different values."], "substrate": {"formula": "ZrMo2", "space_group": "Fd-3m", "lattice_lengths_A": [7.587, 7.587, 7.587], "face": "(111)", "cells_in_the_ending": 1, "outer_planes_before_relaxing": "Mo₃, Zr at 1.6 Å, Mo at 2.2 Å, Zr at 2.7 Å", "on_the_relaxed_bare_face": "each element's outermost atom lies at a depth of 0.0 Å for Mo and 1.5 Å for Zr", "bare_work_function_eV": 4.73}, "film": {"formula": "Zr3O", "space_group": "R-3c", "lattice_lengths_A": [5.644, 5.644, 15.541], "face": "(0001)", "cells_in_the_ending": 1, "outer_planes_before_relaxing": "Zr₃, O at 1.3 Å, Zr₃ at 2.6 Å", "on_the_relaxed_bare_face": "each element's outermost atom lies at a depth of 0.0 Å for Zr and 1.4 Å for O", "note": "The lattice lengths are the unstrained crystal's, and the bare levels the strained film's.", "bare_work_function_eV": 4.51}, "fit": "1 cell of Zr₃O(0001) on 1 of ZrMo₂(111), with [11-20] along [10-1], in 24.9 Å² and 38 atoms; the film is strained by −4.9% and −4.9% in the plane and +4.1% along its normal", "values": {"work_of_separation_J_per_m2": 5.68, "shortest_distance_across_A": 2.9, "contact_potential_eV": -0.22}, "standard_errors": {}, "definitions": {"work_of_separation_J_per_m2": "The energy to part the interface into two relaxed slabs, with the film still strained.", "shortest_distance_across_A": "The shortest distance between an atom of the substrate and one of the film.", "contact_potential_eV": "The film's work function less the substrate's, on the bare faces that join."}, "search": ["the learned potential PET-MAD, with D3's dispersion, relaxed 96 placings of 6 pairs of endings, and has a work of separation of 5.86 J/m² for this one", "ZrMo₂ ends, before relaxing and in one cell of its face, in Mo₃, Zr at 1.6 Å, Mo at 2.2 Å, Zr at 2.7 Å", "Zr₃O ends, before relaxing and in one cell of its face, in Zr₃, O at 1.3 Å, Zr₃ at 2.6 Å"], "other_endings": [], "bonding": "shortest distance across 2.90 Å (Zr–Mo, the film's atom first); contacts within 1.17 times their covalent radii and 0.7 Å of both atoms' shortest: Zr–Mo 48.1 per nm² at 2.90–3.20 Å, Zr–Zr 4.0 per nm² at 3.33 Å", "structure": {"cell_A": [[5.365, 0.0, 0.0], [-2.682, 4.646, 0.0], [0.0, 0.0, 38.4]], "symbols": "Zr Mo Zr Mo Mo Mo Zr Mo Zr Mo Mo Mo Zr Mo Zr Mo Mo Mo O Zr Zr Zr O Zr Zr Zr O Zr Zr Zr O Zr Zr Zr O Zr Zr Zr", "substrate_atoms": 18, "positions_from_the_learned_potential_A": [[2.69, 1.56, 6.56], [-2.68, 4.65, 7.04], [0.01, 3.1, 7.5], [4.03, 0.78, 9.11], [1.35, 0.78, 9.1], [2.69, 3.09, 9.1], [0.0, 3.1, 10.73], [2.68, 1.55, 11.26], [0.0, -0.0, 11.81], [1.35, 2.32, 13.44], [4.03, 2.32, 13.44], [0.0, 4.64, 13.45], [-2.68, 4.64, 15.07], [0.01, 3.09, 15.61], [2.69, 1.54, 16.16], [-1.34, 3.87, 17.77], [1.37, 3.87, 17.78], [0.01, 1.52, 17.78], [1.93, 3.38, 31.84], [0.13, 0.25, 30.75], [0.16, 3.39, 30.76], [2.78, 1.85, 30.77], [1.92, 0.28, 29.42], [3.69, 0.3, 28.1], [1.01, 1.8, 28.11], [-1.63, 3.37, 28.11], [-0.76, 1.83, 26.78], [0.15, 3.35, 25.43], [2.83, 1.85, 25.43], [0.1, 0.28, 25.43], [1.9, 3.39, 24.1], [-1.65, 3.37, 22.84], [3.71, 0.28, 22.71], [1.13, 1.8, 22.72], [1.93, 0.21, 21.41], [2.71, 1.55, 19.5], [0.06, 0.02, 20.22], [0.02, 3.14, 20.25]], "relaxed_positions_A": [[2.69, 1.56, 6.56], [-2.68, 4.65, 7.04], [0.01, 3.1, 7.5], [4.03, 0.78, 9.11], [1.35, 0.78, 9.1], [2.69, 3.09, 9.1], [0.0, 3.1, 10.73], [2.68, 1.55, 11.26], [0.0, 0.0, 11.81], [1.34, 2.33, 13.45], [4.02, 2.32, 13.45], [0.0, 4.65, 13.45], [-2.68, 4.65, 15.09], [0.01, 3.1, 15.62], [2.69, 1.56, 16.19], [-1.33, 3.88, 17.79], [1.37, 3.88, 17.81], [0.01, 1.54, 17.81], [1.89, 3.34, 31.96], [0.1, 0.21, 30.88], [0.13, 3.35, 30.89], [2.75, 1.81, 30.89], [1.89, 0.24, 29.55], [3.66, 0.26, 28.23], [0.98, 1.76, 28.23], [-1.66, 3.34, 28.24], [-0.8, 1.79, 26.9], [0.11, 3.31, 25.55], [2.8, 1.82, 25.55], [0.07, 0.24, 25.56], [1.88, 3.36, 24.19], [-1.69, 3.34, 22.89], [3.68, 0.25, 22.8], [1.11, 1.77, 22.79], [1.92, 0.21, 21.46], [2.7, 1.55, 19.53], [0.04, 0.01, 20.27], [-0.0, 3.14, 20.3]], "largest_force_eV_per_A": 0.017}, "run_times": ["structure search with the learned potential PET-MAD and D3 (38 atoms): 94 s on 16 vCPUs (Intel Xeon).", "r²SCAN+rVV10 relaxation of a slab in our DFT code, 3 runs (18 to 38 atoms): 52 to 117 s each on 16 vCPUs (Intel Xeon).", "r²SCAN+rVV10 single point of a slab in our DFT code, 3 runs (18 to 38 atoms): 49 to 258 s each on 16 vCPUs (Intel Xeon)."]}